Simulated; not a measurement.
{"material": "amorphous Ge₃₂S₆₈", "nominal_atomic_percent": {"Ge": 32.0, "S": 68.0}, "how_its_cells_were_made": "A learned potential (a NEP) cooled 6 melts of about 100 atoms (starting temperature 1200 K) at 0.7 K/ps, under 0.3 GPa, and another, PET-MAD, annealed them. VASP, in r²SCAN+rVV10 without spin, then relaxed each glass's atoms and volume at 0 K. The melts were cooled under a load, which was chosen to bring six trial glasses near their measured densities. So fast a quench leaves more disorder than a real glass has, and the composition may really crystallise or unmix.", "cell": "Number 5 of 6. One cell's values scatter about the glass's.", "atoms_in_the_cell": {"Ge": 32, "S": 68}, "structure": {"method": "A learned potential's quench, last relaxed in r²SCAN+rVV10 by our DFT code.", "cubic_cell_side_angstrom": 14.37, "positions_angstrom": {"Ge": [[13.53, 11.47, 0.36], [0.2, 7.8, 3.94], [7.31, 6.35, 7.42], [10.53, 12.48, 0.7], [5.62, 7.94, 0.39], [5.76, 2.31, 2.04], [12.06, 1.37, 6.9], [13.4, 12.63, 6.81], [6.17, 9.98, 3.22], [11.88, 4.52, 8.45], [12.06, 4.27, 0.56], [6.65, 11.52, 6.11], [6.67, 3.46, 7.27], [8.03, 10.18, 0.44], [7.58, 3.24, 13.71], [3.21, 1.4, 3.9], [2.8, 7.3, 13.05], [0.51, 0.96, 4.98], [13.12, 4.37, 11.48], [2.95, 0.59, 11.54], [8.29, 14.16, 13.15], [1.01, 9.51, 12.76], [11.83, 6.4, 2.56], [10.77, 2.14, 12.62], [0.53, 9.41, 6.77], [4.63, 1.74, 9.46], [4.59, 4.75, 14.32], [6.84, 8.99, 6.43], [7.29, 0.08, 7.99], [10.0, 13.05, 6.54], [13.88, 6.27, 6.94], [1.93, 12.81, 13.13]], "S": [[4.87, 6.22, 1.6], [7.69, 3.35, 1.6], [10.02, 10.62, 13.95], [11.69, 5.83, 6.68], [13.26, 9.87, 13.19], [8.4, 12.48, 5.12], [0.2, 7.82, 8.36], [10.66, 5.97, 0.65], [8.91, 13.95, 0.9], [3.26, 14.36, 9.4], [5.8, 12.78, 7.73], [2.1, 8.99, 3.85], [2.64, 5.13, 13.34], [7.5, 1.59, 6.35], [13.45, 2.56, 5.64], [3.92, 14.18, 2.47], [12.36, 13.21, 14.01], [6.76, 1.15, 9.85], [2.02, 11.14, 11.67], [6.12, 8.15, 4.45], [13.26, 9.01, 5.32], [11.41, 2.15, 0.36], [2.51, 0.94, 5.98], [7.81, 7.97, 0.13], [12.81, 4.31, 2.61], [11.6, 5.58, 10.37], [12.54, 2.25, 11.27], [6.76, 5.02, 5.69], [6.44, 11.44, 13.77], [5.95, 0.1, 2.36], [5.2, 11.6, 4.42], [0.53, 11.36, 7.87], [6.3, 4.86, 12.89], [3.96, 13.71, 13.09], [12.59, 10.64, 2.23], [4.77, 2.99, 3.95], [4.84, 9.77, 1.45], [13.71, 4.95, 13.49], [13.17, 14.34, 8.24], [9.33, 3.84, 12.43], [1.26, 12.14, 0.77], [8.22, 10.57, 2.61], [4.89, 7.94, 12.65], [4.51, 3.2, 7.8], [1.39, 7.79, 11.41], [11.52, 11.44, 6.71], [13.75, 7.57, 1.94], [11.32, 12.18, 2.76], [3.82, 2.63, 11.34], [7.74, 4.68, 8.86], [1.18, 1.7, 2.99], [14.25, 4.22, 8.32], [10.77, 7.28, 4.12], [5.64, 7.78, 7.91], [9.26, 13.56, 8.56], [2.02, 8.71, 0.22], [7.46, 12.31, 12.21], [10.01, 0.22, 11.82], [4.12, 2.68, 0.56], [0.6, 5.87, 5.07], [0.86, 0.2, 12.22], [6.67, 1.29, 13.15], [8.78, 7.95, 6.91], [0.64, 4.58, 10.21], [2.53, 8.88, 5.86], [14.03, 13.27, 4.76], [10.76, 0.41, 5.39], [10.75, 2.64, 8.2]]}}, "density": {"method": "The volume that VASP's r²SCAN+rVV10 gave after the learned potential's quench.", "known_error": "It was about 4% under the measured density in 32 chalcogenide glasses and films.", "g_per_cm3": 2.52}, "thermal_conductivity": {"method": "Calculated by the harmonic theory of Allen and Feldman, in r²SCAN+rVV10 without spin, by our plane-wave PAW DFT code. That relaxed the cell's atoms again at its volume, to 0.003 eV/Å, and found its force constants by perturbation theory, at 300 eV and Γ. They were interpolated to 4×4×4 wavevectors, with the long-ranged forces of the Born charges. A mode's diffusivity sums its couplings to the others by the heat flux, and we gave that sum's delta function a Gaussian's standard deviation of 0.62 meV, which is four spacings of the lower half of the modes. The modes have Bose–Einstein statistics, and the structure is frozen at every temperature. Anharmonicity, the long free paths of sound waves, any electrons' heat and a film's interfaces are left out.", "known_error": "It usually reads low, and it failed its check on changes. For about 35 chalcogenide glasses and films at room temperature, it gave a median of about 0.75 of the measured value, and 0.6 to 1.15 for eight in ten. Most bulk selenides read about 0.7, as did Ge₂Sb₂Te₅, the best-measured film, while one laboratory's films and two Te-rich glasses mostly read high. It followed the changes among bulk Ge–Ga–Se glasses, but among like tellurides it did worse than assuming none. Other temperatures are unchecked, and many such glasses soften or crystallise below 600 K.", "at_300_k_w_per_m_k": 0.204, "along_x_y_and_z_at_300_k_w_per_m_k": [0.193, 0.267, 0.153], "by_temperature_w_per_m_k": {"100 K": 0.158, "150 K": 0.18, "200 K": 0.193, "250 K": 0.2, "300 K": 0.204, "400 K": 0.209, "500 K": 0.212, "600 K": 0.213}}, "dielectric_response": {"method": "Perturbation theory in r²SCAN+rVV10 by our DFT code, on one shifted k-point, with the ions' part from the harmonic modes at Γ. One soft mode can dominate that part in a cell.", "known_error": "These weren't checked against measurements, and defect levels in a quenched cell's gap can inflate them. In 99 chalcogenide cells the electronic constant was a median 6% above that of a method in VASP, and the static one 9%.", "electronic_dielectric_constant": 4.19, "static_dielectric_constant": 5.93, "mean_born_charges_e": {"Ge": 2.44, "S": -1.15}}, "run_times": ["r²SCAN+rVV10 relaxation, perturbation theory with a field and Allen–Feldman sums in our DFT code (100 atoms): 654 s on 16 vCPUs (AMD EPYC)."]}